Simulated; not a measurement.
{"formula": "Zn3Mn2O7", "space_group": "Cmc2_1", "property": "orbital make-up of the electronic states", "method": {"name": "r²SCAN+U (U = 1.7 eV on Mn), with Löwdin's projections of the states", "program": "our DFT code", "known_error": "In our tests on eleven compounds of Cr to Ni, VASP's U, which acts on other orbitals than our DFT code's, gave the d states 1 to 9 points more of the valence edge, in one made the lowest empty state another band's, and moved the d states' centre up by up to 0.4 eV and the anion's p down by up to 0.6 in the five where those were compared, while another choice of orbitals often changes a share by 10 to 60% of itself."}, "notes": ["Our DFT code projects the states on free atoms' orbitals, made orthogonal by Löwdin's method, and our own script averages over energy, so counts and shares are approximate.", "A shell's centre is the mean energy of the middle 80% of its filled states, over all its element's atoms, and its marks are the means around their 10% and 90% points. Its count includes its share of the bonds, so a formally empty shell has one too.", "What a shell has below the lowest energy that is counted, as in the 2s bands of N, O and F, is left out, so its count can be short.", "In our tests against measurement (in arXiv:1505.05245 and arXiv:2007.11150), r²SCAN put the d states of Zn and Cd 1.6 to 3.2 eV too high.", "Energies are from the valence-band top, and states are counted down to −12 eV, or −17 for Zn 3d. A shell may have gaps between its marks, so its centre is a mean and needn't be a level. Weight in a distant band can pull a mark far out, and the centre too.", "The U lowers the filled states of the shell that it acts on and raises the empty ones, so these figures depend on its size.", "The shares of the highest filled and the lowest empty state are means over any states that are degenerate with them. Those within 0.3 eV can differ, since a flatter band nearby can outweigh that state.", "The rest of the states lies in shells that aren't named, such as most elements' outer s, or in no orbital, as between the atoms. Most metals' empty p shells aren't projected on, so their neighbours' counts and shares take in part of that weight.", "The remaining notes are on the crystal's structure and ground state.", "In our tests on oxides, the gap in r²SCAN with a U missed measured ones by 0.5 eV on average, and was about as often too wide as too narrow.", "r²SCAN+U can choose the wrong magnetic order, or give one to a crystal that really has none."], "structure": {"cell": {"a": 17.787, "b": 5.039, "c": 5.121}, "sites": [["Zn", "4a", 0, 0.2462, 0], ["Zn", "8b", 0.1976, 0.2408, 0.1025], ["Mn", "8b", 0.1024, 0.2495, 0.545], ["O", "4a", 0, 0.3704, 0.6108], ["O", "8b", 0.0764, 0.0675, 0.2305], ["O", "8b", 0.132, 0.4373, 0.8502], ["O", "8b", 0.202, 0.1371, 0.4875]], "relaxed_in": "r²SCAN+U (U = 1.7 eV on Mn)", "starting_structure": "a calculated one from the Materials Project"}, "values": {"filled_shells": {"Zn 3d": {"electrons_per_atom": 9.9, "centre_eV": -4.43, "lower_mark_eV": -5.6, "upper_mark_eV": -2.3}, "Mn 3d": {"electrons_per_atom": 4.8, "centre_eV": -4.09, "lower_mark_eV": -6.2, "upper_mark_eV": -1.4}, "O 2p": {"electrons_per_atom": 5.1, "centre_eV": -2.99, "lower_mark_eV": -5.9, "upper_mark_eV": -0.5}}, "shares_within_0.3_eV_of_the_valence_band_top_percent": {"O 2p": 80, "Zn 3d": 13, "Mn 3d": 5, "the rest": 2}, "shares_within_0.3_eV_of_the_conduction_band_bottom_percent": {"Mn 3d": 55, "O 2p": 34, "Zn 3d": 1, "the rest": 9}, "shares_of_the_highest_filled_state_percent": {"O 2p": 82, "Zn 3d": 12, "Mn 3d": 5, "the rest": 1}, "shares_of_the_lowest_empty_state_percent": {"Mn 3d": 59, "O 2p": 30, "Zn 3d": 1, "the rest": 10}, "other_spins_edge_below_the_valence_band_top_eV": 0.08, "other_spins_edge_above_the_conduction_band_bottom_eV": 1.54, "top_and_bottom_have_opposite_spins": false}, "ground_state": {"method": "r²SCAN+U", "program": "our DFT code", "energy_above_hull_meV_per_atom": 80, "magnetic_order": "ferromagnetic"}, "run_times": {"this_property": ["Our DFT code, r²SCAN+U single point with density of states (24 atoms, 6×6×6 k-mesh, 1,584-point k-mesh for the density of states, spin-polarised): 3.7 min on 16 vCPUs (AMD EPYC)."]}}